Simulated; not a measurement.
{"formula": "LaY3Ga4", "space_group": "P4/mmm", "property": "relaxed structure and formation energy", "method": {"name": "r²SCAN", "program": "dft", "known_error": "On alloys and other crystals with few anions or none in our tests, it missed measured formation enthalpies by 0.05 eV per atom and volumes by 1.5% on average. Its competing phases and elements may have used any of our builds. Put on one zero, their energies agreed within 0.13 meV per atom in nine of ten, but about one magnetic run in fifty ended in another state."}, "notes": ["A learned potential took the relaxation's first steps, and DFT finished it. No distortion of lower symmetry was looked for, except any that an order of spins or orbitals brings, so the crystal may be unstable against one.", "The hull is built from a list of measured and predicted phases of these elements, in the same method. Most of those were relaxed by a learned potential and then loosely by DFT, which in a few left the potential's cell as it was.", "In our tests the cohesive energies of 22 transition metals missed by 0.4 eV per atom on average, and a compound carries its elements' errors in proportion.", "The states at the Fermi level are averaged over about 0.1 eV.", "A label such as Y1 counts that element's sites, in the structure's order.", "The formation energy is relative to double hcp La, hcp Y (ferromagnetic in r²SCAN, unlike the real metal; the moments lower that metal by about 40 meV per Y atom) and α-Ga.", "Our list of phases has no other structure of this formula, so none was compared."], "values": {"formation_energy_eV_per_atom": -0.63, "energy_above_hull_meV_per_atom": 115, "cohesive_energy_eV_per_atom": 4.09, "band_gap_eV": 0.0, "states_at_fermi_level_per_eV_per_atom": 0.45, "unenhanced_sommerfeld_coefficient_mJ_per_K2_per_mol_of_atoms": 1.06, "density_g_per_cm3": 5.98, "volume_Å3_per_atom": 23.74, "magnetic_order": "none", "dimensions_of_bonding": 3, "is_polar": false, "nearest_neighbours_Å": {"Y–Ga": 3.08, "La–Ga": 3.19}, "neighbours": {"La": "8 Ga at 3.19 Å and 6 Y (2 at 3.61 and 4 at 3.62 Å)", "Y1": "8 Ga at 3.08 Å, 2 La at 3.61 Å and 4 Y at 3.62 Å", "Y2": "8 Ga at 3.19 Å, 2 Y at 3.61 Å and 4 La at 3.62 Å", "Y3": "8 Ga at 3.08 Å and 6 Y (2 at 3.61 and 4 at 3.62 Å)", "Ga": "6 Y (4 at 3.08 and 2 at 3.19 Å) and 2 La at 3.19 Å"}, "shortest_distances_of_other_pairs_Å": {"Ga–Ga": 3.43}, "lowest_mixture_of_other_formulas": [{"formula": "YGa", "space_group": "Cmcm", "share_of_atoms": 0.75, "formation_energy_eV_per_atom": -0.764, "structure_is_from": "the Materials Project"}, {"formula": "LaGa", "space_group": "Cmcm", "share_of_atoms": 0.25, "formation_energy_eV_per_atom": -0.69, "structure_is_from": "the Materials Project"}], "energy_above_that_mixture_meV_per_atom": 115}, "structure": {"cell": {"a": 5.126, "c": 7.228}, "sites": [["La", "1a", 0, 0, 0], ["Y", "1b", 0, 0, 0.5], ["Y", "1c", 0.5, 0.5, 0], ["Y", "1d", 0.5, 0.5, 0.5], ["Ga", "4i", 0, 0.5, 0.2625]], "relaxed_in": "r²SCAN", "before_relaxation": {"source": "a calculated one from the Alexandria database", "space_group": "P4/mmm", "cell": {"a": 5.141, "c": 7.251}, "sites": [["La", "1a", 0, 0, 0], ["Y", "1b", 0, 0, 0.5], ["Y", "1c", 0.5, 0.5, 0], ["Y", "1d", 0.5, 0.5, 0.5], ["Ga", "4i", 0, 0.5, 0.2619]]}}, "notes_on_the_results": {"notes": ["No lower state came from starting with parallel or opposed spins."]}, "run_times": {"relaxation_and_ground_state": ["The learned potential PET-MAD, first guess at the structure, which DFT may not use (8 atoms): 15 s on 4 vCPUs (AMD EPYC).", "r²SCAN single point, 12 runs: from 7 s (8 atoms, 250 k-points, light settings) to 36 s (16 atoms, 100 k-points, spin-polarised, light settings) on 4 vCPUs (AMD EPYC), summing to 2.5 min.", "r²SCAN single point, 3 runs (16 atoms, spin-polarised, light settings): from 11 s (96 k-points) to 15 s (128 k-points) on 16 vCPUs (AMD EPYC), summing to 40 s.", "r²SCAN relaxation (8 atoms, 192 k-points, 4 steps): 15 s on 4 vCPUs (AMD EPYC).", "r²SCAN single point with band energies (8 atoms, 256 k-points, bands at 138 k-points): 8 s on 16 vCPUs (AMD EPYC).", "Together these used 25 vCPU-minutes."]}}